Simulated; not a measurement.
{"material": "amorphous Si₉₁B₉ oxynitride with 85% N", "nominal_atomic_percent": {"B": 3.79, "N": 49.16, "O": 8.68, "Si": 38.37}, "how_its_cells_were_made": "The learned potential PET-MAD-S 1.6 cooled 6 melts of about 100 atoms (starting temperature 4000 to 4300 K) at 110 to 120 K/ps, with its pressure corrected to DFT's, to 45% of their starting temperature, and then to 300 K in a few ps. VASP, in r²SCAN+rVV10 without spin, then relaxed each glass's atoms and volume at 0 K. Springs kept the hot anions from pairing. So fast a quench leaves more disorder than a real glass has, and the composition may really crystallise or unmix.", "cell": "Number 3 of 6. One cell's values scatter about the glass's.", "atoms_in_the_cell": {"B": 4, "N": 50, "O": 9, "Si": 39}, "structure": {"method": "A learned potential's quench, last relaxed in r²SCAN+rVV10 by our DFT code.", "cubic_cell_side_angstrom": 10.452, "positions_angstrom": {"B": [[0.4, 5.63, 1.06], [7.57, 3.37, 1.31], [5.82, 4.53, 7.38], [4.06, 7.34, 6.92]], "N": [[2.69, 4.54, 7.48], [7.91, 3.85, 4.82], [8.13, 9.95, 1.96], [3.85, 0.28, 2.78], [5.69, 8.27, 2.17], [1.14, 1.27, 8.47], [3.91, 2.04, 8.23], [1.76, 6.69, 8.89], [1.04, 4.55, 2.03], [7.58, 8.1, 7.03], [7.37, 6.28, 9.26], [4.65, 1.02, 5.44], [10.39, 2.75, 0.36], [6.64, 1.35, 6.85], [3.85, 6.42, 5.68], [7.17, 9.57, 4.78], [9.79, 5.45, 0.17], [0.69, 1.32, 2.12], [7.72, 3.85, 0.03], [0.15, 3.14, 3.81], [4.82, 3.7, 6.59], [4.16, 10.05, 9.01], [0.12, 2.78, 6.15], [3.3, 7.8, 2.61], [10.13, 5.37, 4.68], [1.8, 0.86, 4.6], [0.52, 9.14, 2.48], [0.18, 4.21, 8.5], [5.43, 4.45, 8.81], [2.48, 1.04, 0.18], [3.8, 9.05, 4.63], [7.44, 6.78, 4.38], [6.16, 9.08, 10.17], [1.49, 6.94, 4.05], [2.37, 3.98, 4.75], [0.61, 9.13, 7.67], [8.93, 10.31, 7.87], [3.89, 5.37, 2.32], [7.08, 1.35, 3.94], [6.66, 5.43, 6.74], [6.44, 3.39, 2.21], [8.96, 2.45, 8.48], [9.56, 8.2, 5.59], [3.89, 7.42, 0.04], [1.27, 6.82, 1.1], [8.62, 7.96, 0.72], [5.08, 7.4, 7.92], [0.95, 6.51, 6.68], [5.96, 5.77, 1.12], [10.36, 10.23, 10.37]], "O": [[5.07, 1.16, 0.66], [2.77, 4.82, 10.43], [3.04, 8.25, 7.09], [9.59, 0.34, 4.09], [5.65, 4.85, 4.12], [8.65, 2.92, 2.23], [9.52, 7.52, 8.64], [6.82, 1.11, 9.37], [3.32, 2.84, 1.88]], "Si": [[9.26, 8.61, 7.36], [1.57, 7.81, 7.64], [3.95, 3.75, 8.26], [7.87, 1.18, 8.12], [8.88, 6.8, 9.92], [0.09, 2.62, 7.84], [0.02, 10.35, 8.63], [5.59, 0.22, 9.88], [0.11, 6.89, 5.29], [1.09, 4.86, 3.83], [9.61, 9.31, 1.2], [7.82, 8.06, 5.32], [6.96, 5.36, 5.01], [3.43, 0.28, 4.5], [2.8, 4.34, 1.55], [9.42, 3.76, 9.78], [6.75, 6.86, 7.75], [1.24, 5.37, 7.93], [8.06, 0.0, 3.58], [3.44, 4.72, 5.92], [3.17, 7.45, 4.45], [7.41, 2.89, 3.51], [10.43, 2.89, 2.08], [0.59, 0.21, 3.37], [4.64, 6.93, 1.53], [4.74, 8.41, 9.33], [5.0, 1.93, 6.84], [1.31, 2.5, 4.94], [5.5, 4.78, 2.48], [2.89, 0.86, 8.98], [4.4, 9.11, 2.93], [6.53, 5.06, 10.09], [2.47, 6.51, 10.33], [9.59, 3.8, 5.08], [0.76, 1.22, 0.4], [6.4, 0.58, 5.32], [1.54, 7.77, 2.46], [3.65, 1.31, 1.41], [7.09, 8.73, 1.17]]}}, "density": {"method": "The volume that VASP's r²SCAN+rVV10 gave after the learned potential's quench.", "known_error": "It was 4% from the measured density (root mean square) in 45 oxide glasses and dense films.", "g_per_cm3": 2.88}, "thermal_conductivity": {"method": "Calculated by the harmonic theory of Allen and Feldman, in r²SCAN+rVV10 without spin, by our plane-wave PAW DFT code. That relaxed the cell's atoms again at its volume, to 0.003 eV/Å, and found its force constants by perturbation theory, at 500 eV and Γ. They were interpolated to 4×4×4 wavevectors, with the long-ranged forces of the Born charges. A mode's diffusivity sums its couplings to the others by the heat flux, and we gave that sum's delta function a Gaussian's standard deviation of 1.9 meV, which is four spacings of the lower half of the modes. The modes have Bose–Einstein statistics, and the structure is frozen at every temperature. Anharmonicity, the long free paths of sound waves, any electrons' heat and a film's interfaces are left out.", "known_error": "It usually reads low, and it failed its check on films. For about 55 bulk oxide glasses at room temperature, it gave a median 0.8 of the measured value, and 0.65 to 1.1 for eight in ten. About a quarter of those were measured as diffusivities, which we multiplied by our own heat capacities. For 19 oxide and nitride films the median was 0.8 too, but that range was 0.5 to 1.6, and it predicted the changes between one laboratory's films no better than assuming none. In–Zn and In–Ga–Zn oxides read 0.45 to 0.75, and no oxide of Hf or Zr could be checked. Other temperatures are nearly unchecked, and the cold values can be much lower still, as Si₃N₄'s was at 100 K.", "cautions": ["Some of these results are doubtful; see the notes after them."], "at_300_k_w_per_m_k": 1.33, "along_x_y_and_z_at_300_k_w_per_m_k": [1.32, 1.33, 1.34], "by_temperature_w_per_m_k": {"100 K": 0.476, "150 K": 0.776, "200 K": 1.01, "250 K": 1.19, "300 K": 1.33, "400 K": 1.51, "500 K": 1.62, "600 K": 1.7}, "notes_on_the_results": {"cautions": ["In this cell, halving or doubling the Gaussian changes the value at 100 K by 18%."]}}, "dielectric_response": {"method": "Perturbation theory in r²SCAN+rVV10 by our DFT code, on a shifted 2×2×2 mesh, with the ions' part from the harmonic modes at Γ. One soft mode can dominate that part in a cell.", "known_error": "These weren't themselves checked against measurements. In 356 oxide cells both constants were a median 2% above those of a method in VASP, whose static constant erred by about 25% against measured oxides. That one was 1.6 to 1.8 times too high for five of nine films with much La or Zr, and only 0.4 to 0.6 of the four highest measured constants, those of Nb₂O₅, SrTa₂O₆, LaLuO₃ and a bismuth borate.", "electronic_dielectric_constant": 3.8, "static_dielectric_constant": 7.53, "mean_born_charges_e": {"B": 1.92, "N": -2.34, "O": -1.99, "Si": 3.26}}, "run_times": ["r²SCAN+rVV10 relaxation, perturbation theory with a field and Allen–Feldman sums in our DFT code (102 atoms): 312 s on 16 vCPUs (AMD EPYC)."]}